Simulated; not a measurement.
{"material": "amorphous SiO₂/largely crystalline HfO₂ with an oxide layer of 75% Sr and 25% Ge", "family": "dipole layers between amorphous silica and largely crystalline hafnia", "design": {"dopant": "Ge", "codopant": "Sr", "share": 75}, "added_cations_1e14_per_cm2": {"Ge": 1.81, "Sr": 5.44}, "method": "Learned potentials made this structure. NEP89 quenched the two films, and PET-MAD relaxed them, and then, with every mass set to 25 u, melted the middle of the stack at 5000 K, held it at 3200 K for 4.5 ps, cooled it to 1400 K in 9 ps and then to 100 K, and relaxed it. r²SCAN at 500 eV (PAW, Γ point, dipole correction) then relaxed it for up to 12 steps, towards 0.12 eV/Å. Atoms tagged 0 stayed where the potentials put them, and those tagged 2 moved as one body. The undoped stacks' and crystalline oxides' values were calculated beforehand in the DFT code, with the same PAW files. A threshold shift is the vacuum step of a blank, which is the same stack with a layer of HfO₂, less this stack's.", "check_against_measurements": "This method missed its check: for six elements, differences between mean shifts were 0.32 V off, where 0.25 was allowed and predicting no change gives 0.44. That supports a large change's direction, and not its size. The other quantities are unchecked. No measured shift was compared for Ge. Measured with Sr alone, in other stacks: the most negative of five caps of unknown dose (Kirsch et al., Applied Physics Letters, 2008), whose shifts were 0.25 to 0.6 V in size (Sivasubramani et al., VLSI Symposium 2007).", "limits": "There is no silicon channel, gate metal or fixed charge, and the layer was put at the interface by hand. The potentials have no explicit long-range electrostatics. PET-MAD's energies favour large dipoles more than r²SCAN's do, so it probably exaggerates differences between layers. The slab's free faces can set its gap. The melt's height is fixed by an assumed volume for each oxide, which the added thickness mostly repeats.", "note": "This is one small glass. Its step scatters from glass to glass by 0.6 to 1.2 V, depending on the layer, so only the mean of many is a prediction. A state's shares are as the DFT code divides it among the atoms, and another division would give other shares.", "zero_of_the_shifts": "The blank only adds HfO₂ to HfO₂, which should shift nothing, yet its vacuum step lies 0.26 ± 0.05 V from that of the stack with no layer, for an unknown cause. So the zero of these shifts is unsure by about that much, and those from the blank were mostly more negative than the measured ones.", "threshold_shift_of_all_cells_V": {"mean": -0.923, "standard_error": 0.083, "cells": 128, "mean_from_the_stack_with_no_layer": -0.659}, "r2SCAN": {"vacuum_step_hafnia_less_silica_eV": 0.9, "slab_gap_eV": 2.568, "highest_filled_state_shares": {"O": 0.93, "Si": 0.0, "Hf": 0.06, "Ge": 0.0, "Sr": 0.0}, "lowest_empty_state_shares": {"O": 0.61, "Si": 0.37, "Hf": 0.0, "Ge": 0.0, "Sr": 0.01}, "threshold_shift_V": -2.393, "largest_force_left_eV_per_angstrom": 0.118, "dopants": {"Ge": {"effective_coordination_number": 3.92, "oxygen_bond_angstrom": 1.758, "share_of_its_oxygens_on_Si": 0.25, "share_of_its_oxygens_on_Hf": 0.5}, "Sr": {"effective_coordination_number": 5.3, "oxygen_bond_angstrom": 2.501, "share_of_its_oxygens_on_Si": 0.4, "share_of_its_oxygens_on_Hf": 0.52}}, "Si_O_Si_bridges": 44, "oxygens_on_one_Si": 7, "O_O_bonds": 0}, "HSE06_on_that_structure": {"vacuum_step_hafnia_less_silica_eV": 0.833, "slab_gap_eV": 3.582}, "structure_from_the_learned_potentials": {"cell_angstrom": [10.5, 10.5, 29.0], "elements": "O Si Si O O Si Si O O Si O O Si O O O O O Si O O O O O O O O O Si O O Si O O O Si Si O O O Si O O O Si O O Si O O Si Si Si O Si O O O O Si O O Si Si Si O Si Si O O O O Hf Hf O Hf Hf O O O Hf Hf O O O O O O O O O O Hf O O O Hf Hf Hf O O O O O O Hf O Hf O O O O O O O O O Hf Hf Hf O O O Hf O O O Hf O O Hf Hf Hf O O Hf O O Hf O O Hf O Hf O Ge O Sr O Sr O Sr Ge O O O Sr Sr O O Sr O", "tags": "100010111110100100110000101010101110111100001000010111000110101000100110121112112212122212122221121221112221121211222221211111121211212222111122111111111111111111", "positions_angstrom": [[10.256, 0.267, 9.636], [2.773, 7.508, 6.03], [5.548, 6.995, 6.835], [3.584, 1.217, 7.776], [2.78, 1.128, 10.505], [3.217, 6.475, 8.541], [10.047, 5.045, 10.602], [2.145, 2.612, 12.82], [4.877, 10.28, 9.598], [6.261, 9.874, 10.414], [7.415, 2.629, 9.458], [2.497, 7.604, 7.63], [2.897, 1.259, 12.158], [8.548, 8.969, 5.873], [0.393, 4.509, 6.609], [9.642, 9.32, 11.702], [6.854, 7.806, 7.346], [10.115, 5.268, 8.972], [3.962, 1.077, 9.347], [3.539, 7.982, 13.75], [9.142, 8.653, 8.443], [6.147, 5.694, 6.073], [2.276, 0.732, 5.643], [8.913, 0.657, 7.41], [0.633, 3.94, 11.232], [10.33, 0.14, 5.265], [0.56, 1.134, 11.996], [8.212, 4.478, 7.316], [9.89, 0.353, 11.197], [4.796, 1.503, 5.493], [8.647, 4.308, 11.003], [2.027, 4.667, 6.563], [6.482, 8.356, 10.62], [8.772, 1.513, 11.348], [4.739, 2.439, 9.787], [0.05, 9.358, 8.863], [5.836, 3.553, 9.437], [4.371, 1.881, 12.461], [6.23, 0.175, 11.831], [1.234, 8.17, 12.621], [6.69, 4.342, 6.774], [7.545, 0.778, 5.149], [4.416, 7.71, 5.878], [2.776, 3.269, 6.153], [5.933, 1.492, 12.714], [5.593, 3.934, 7.916], [2.401, 5.958, 5.595], [9.656, 5.201, 7.425], [9.346, 6.672, 6.814], [6.731, 2.801, 12.095], [8.824, 0.057, 5.878], [0.523, 2.751, 12.497], [0.189, 8.052, 11.406], [0.808, 8.409, 9.937], [1.202, 10.078, 5.97], [2.55, 5.073, 8.051], [4.798, 6.534, 8.195], [10.15, 6.508, 11.322], [3.124, 6.452, 10.139], [6.364, 1.635, 5.906], [5.748, 4.71, 10.47], [6.475, 1.238, 7.488], [7.966, 2.865, 11.106], [3.366, 1.736, 6.26], [7.773, 1.135, 8.472], [0.888, 9.844, 7.561], [2.258, 8.975, 13.586], [8.456, 7.984, 7.138], [6.737, 3.186, 5.661], [10.015, 7.32, 19.49], [7.512, 0.029, 9.566], [1.851, 8.677, 5.377], [4.749, 3.604, 19.524], [4.613, 2.166, 23.425], [7.999, 9.501, 18.169], [8.026, 3.511, 19.49], [1.015, 8.776, 19.687], [2.862, 1.018, 23.849], [1.207, 4.998, 18.105], [2.55, 7.442, 19.087], [2.86, 10.084, 22.322], [6.365, 10.082, 22.32], [9.578, 9.841, 15.654], [4.612, 3.419, 21.843], [2.937, 4.561, 20.208], [6.365, 8.71, 23.79], [9.863, 8.708, 23.801], [8.123, 8.671, 21.838], [10.06, 7.085, 16.553], [2.86, 6.27, 23.85], [6.363, 9.897, 20.216], [4.613, 0.695, 22.034], [9.86, 4.829, 22.326], [8.112, 5.947, 22.03], [6.363, 1.017, 23.848], [2.763, 9.863, 20.166], [8.119, 8.349, 19.801], [4.612, 7.417, 23.422], [9.8, 5.856, 18.06], [1.104, 8.671, 21.838], [8.115, 3.421, 21.841], [9.858, 4.517, 20.134], [6.439, 7.418, 20.17], [6.281, 1.319, 14.235], [1.111, 0.698, 22.033], [2.859, 4.83, 22.328], [4.611, 5.944, 22.035], [1.22, 3.713, 19.728], [6.38, 4.543, 20.244], [6.364, 3.459, 23.796], [8.251, 1.607, 19.411], [8.114, 0.698, 22.03], [1.306, 9.829, 17.792], [7.903, 6.844, 18.007], [1.111, 3.42, 21.846], [2.858, 8.71, 23.79], [6.362, 6.269, 23.849], [8.114, 2.165, 23.424], [6.362, 4.831, 22.325], [3.046, 6.068, 17.676], [4.613, 8.669, 21.838], [3.875, 4.2, 17.723], [4.867, 6.55, 18.469], [6.608, 0.774, 18.67], [9.858, 9.755, 20.252], [6.473, 4.854, 15.91], [6.7, 0.804, 16.725], [8.114, 7.417, 23.421], [4.056, 5.374, 13.342], [9.858, 3.457, 23.8], [8.57, 8.417, 16.597], [3.122, 0.573, 18.401], [1.109, 7.418, 23.423], [4.579, 1.6, 19.359], [9.859, 6.265, 23.85], [9.862, 10.079, 22.324], [9.862, 1.014, 23.851], [1.11, 5.946, 22.034], [4.739, 8.281, 19.713], [8.898, 4.11, 17.754], [6.355, 2.953, 18.355], [6.206, 6.408, 16.878], [2.862, 3.46, 23.801], [1.111, 2.164, 23.428], [9.962, 3.072, 13.58], [3.505, 6.361, 14.63], [1.774, 2.141, 18.757], [5.098, 9.804, 15.701], [4.317, 6.986, 16.09], [3.294, 4.277, 11.306], [6.878, 7.969, 15.722], [1.907, 3.204, 16.303], [0.716, 10.273, 16.158], [3.483, 1.175, 16.555], [4.669, 9.596, 18.16], [2.274, 5.66, 15.661], [8.645, 1.834, 15.453], [5.382, 2.809, 16.1], [2.823, 10.328, 12.881], [1.764, 9.337, 15.064], [5.139, 6.832, 11.531], [0.526, 1.444, 15.878]]}, "structure_after_r2SCAN": {"cell_angstrom": [10.5, 10.5, 29.0], "elements": "O Si Si O O Si Si O O Si O O Si O O O O O Si O O O O O O O O O Si O O Si O O O Si Si O O O Si O O O Si O O Si O O Si Si Si O Si O O O O Si O O Si Si Si O Si Si O O O O Hf Hf O Hf Hf O O O Hf Hf O O O O O O O O O O Hf O O O Hf Hf Hf O O O O O O Hf O Hf O O O O O O O O O Hf Hf Hf O O O Hf O O O Hf O O Hf Hf Hf O O Hf O O Hf O O Hf O Hf O Ge O Sr O Sr O Sr Ge O O O Sr Sr O O Sr O", "tags": "100010111110100100110000101010101110111100001000010111000110101000100110121112112212122212122221121221112221121211222221211111121211212222111122111111111111111111", "positions_angstrom": [[10.27, 0.261, 9.637], [2.773, 7.508, 6.03], [5.548, 6.995, 6.835], [3.584, 1.217, 7.776], [2.727, 1.169, 10.379], [3.217, 6.475, 8.541], [10.059, 5.038, 10.609], [2.203, 2.606, 12.779], [4.857, 10.227, 9.553], [6.261, 9.807, 10.333], [7.493, 2.616, 9.426], [2.497, 7.604, 7.63], [2.829, 1.207, 12.045], [8.548, 8.969, 5.873], [0.393, 4.509, 6.609], [9.727, 9.319, 11.736], [6.854, 7.806, 7.346], [10.115, 5.268, 8.972], [3.978, 1.052, 9.329], [3.74, 7.86, 13.492], [9.142, 8.653, 8.443], [6.147, 5.694, 6.073], [2.276, 0.732, 5.643], [8.913, 0.657, 7.41], [0.673, 3.948, 11.204], [10.33, 0.14, 5.265], [0.651, 1.158, 11.943], [8.212, 4.478, 7.316], [9.952, 0.343, 11.212], [4.796, 1.503, 5.493], [8.675, 4.266, 11.012], [2.027, 4.667, 6.563], [6.539, 8.288, 10.395], [8.825, 1.485, 11.362], [4.834, 2.368, 9.743], [0.05, 9.358, 8.863], [5.902, 3.502, 9.417], [4.341, 1.785, 12.261], [6.224, 0.037, 11.778], [1.306, 8.068, 12.623], [6.69, 4.342, 6.774], [7.545, 0.778, 5.149], [4.416, 7.71, 5.878], [2.776, 3.269, 6.153], [5.869, 1.371, 12.625], [5.593, 3.934, 7.916], [2.401, 5.958, 5.595], [9.656, 5.201, 7.425], [9.346, 6.672, 6.814], [6.709, 2.68, 12.031], [8.824, 0.057, 5.878], [0.587, 2.779, 12.484], [0.244, 8.029, 11.419], [0.816, 8.4, 9.926], [1.202, 10.078, 5.97], [2.55, 5.073, 8.051], [4.798, 6.534, 8.195], [10.138, 6.508, 11.309], [3.139, 6.443, 10.133], [6.364, 1.635, 5.906], [5.838, 4.661, 10.44], [6.475, 1.238, 7.488], [7.998, 2.822, 11.132], [3.366, 1.736, 6.26], [7.773, 1.135, 8.472], [0.888, 9.844, 7.561], [2.458, 8.87, 13.464], [8.456, 7.984, 7.138], [6.737, 3.186, 5.661], [10.592, 7.245, 19.291], [7.508, 0.034, 9.549], [1.851, 8.677, 5.377], [5.354, 3.528, 19.388], [5.22, 2.077, 23.259], [8.517, 9.397, 17.985], [8.635, 3.408, 19.36], [1.602, 8.701, 19.539], [3.468, 0.928, 23.683], [1.789, 4.933, 17.958], [3.092, 7.373, 18.89], [3.466, 9.994, 22.156], [6.972, 9.993, 22.154], [10.093, 9.833, 15.573], [5.219, 3.33, 21.677], [3.551, 4.5, 20.037], [6.971, 8.62, 23.624], [10.47, 8.619, 23.635], [8.73, 8.582, 21.672], [10.614, 7.024, 16.355], [3.467, 6.181, 23.684], [6.949, 9.81, 20.04], [5.219, 0.605, 21.868], [10.467, 4.739, 22.16], [8.719, 5.858, 21.864], [6.97, 0.928, 23.682], [3.369, 9.774, 19.998], [8.717, 8.27, 19.635], [5.219, 7.327, 23.256], [10.381, 5.8, 17.863], [1.711, 8.581, 21.672], [8.722, 3.332, 21.675], [10.443, 4.439, 19.965], [7.043, 7.329, 19.994], [6.12, 1.17, 14.142], [1.718, 0.608, 21.867], [3.466, 4.741, 22.162], [5.218, 5.855, 21.869], [1.817, 3.667, 19.588], [6.986, 4.464, 20.071], [6.971, 3.369, 23.63], [8.862, 1.511, 19.173], [8.721, 0.608, 21.864], [1.848, 9.817, 17.678], [8.459, 6.731, 17.782], [1.718, 3.33, 21.68], [3.465, 8.62, 23.624], [6.969, 6.18, 23.683], [8.721, 2.075, 23.258], [6.969, 4.742, 22.159], [3.621, 6.015, 17.526], [5.22, 8.58, 21.672], [4.486, 4.158, 17.569], [5.454, 6.56, 18.232], [7.179, 0.684, 18.474], [10.44, 9.667, 20.076], [7.088, 4.735, 15.713], [7.267, 0.763, 16.522], [8.721, 7.327, 23.255], [4.337, 5.256, 13.199], [10.465, 3.367, 23.634], [9.106, 8.343, 16.398], [3.698, 0.509, 18.289], [1.716, 7.328, 23.257], [5.179, 1.536, 19.193], [10.466, 6.176, 23.685], [10.469, 9.989, 22.158], [10.469, 0.924, 23.685], [1.717, 5.856, 21.869], [5.378, 8.241, 19.553], [9.529, 3.994, 17.585], [6.964, 2.871, 18.195], [6.772, 6.317, 16.641], [3.469, 3.37, 23.635], [1.718, 2.074, 23.262], [10.012, 3.089, 13.546], [3.866, 6.295, 14.478], [2.369, 2.092, 18.634], [5.591, 9.725, 15.574], [4.845, 6.899, 15.823], [3.393, 4.218, 11.281], [7.426, 7.882, 15.502], [2.518, 3.122, 16.229], [1.209, 10.285, 16.08], [3.984, 1.1, 16.437], [5.273, 9.575, 18.002], [2.706, 5.605, 15.568], [9.213, 2.176, 15.792], [5.879, 2.74, 15.987], [2.829, 10.21, 12.623], [2.214, 9.289, 14.981], [5.254, 6.8, 11.445], [1.043, 1.459, 15.762]]}, "run_times": ["melt and quench of 2 cells with the learned potential PET-MAD, 64 runs (162 atoms): 2,434 to 6,188 s each on 4 vCPUs (AMD EPYC, Intel Xeon).", "r²SCAN relaxation, 128 runs (162 atoms): 106 to 1,242 s each on 16 vCPUs (AMD EPYC, Intel Xeon).", "HSE06 single point, 4 runs (162 atoms): 413 to 866 s each on 16 vCPUs (AMD EPYC, Intel Xeon)."]}